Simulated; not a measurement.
{"formula": "Zr4RhIr2", "space_group": "R-3m", "property": "Mössbauer parameters", "of": {"nucleus": "193Ir"}, "method": {"name": "r²SCAN", "program": "dft", "known_error": "These runs use's own PAW data, which differ from the ground state's."}, "notes": ["Spin–orbit coupling is left out, which can move the gradients at and beside Ir. In our tests it moved some heavy elements' by next to nothing, and Bi's in Bi₂Se₃ by over half."], "values": {"sites": {"Ir": {"isomer_shift_mm_per_s": 2.41, "quadrupole_splitting_mm_per_s": 0.42, "Vzz_1e21_V_per_m2": 2.72, "asymmetry": 0, "Vzz_axis": "along c (towards a neighbouring Zr)"}}}, "structure": {"cell": {"a": 4.6, "c": 22.415}, "sites": [["Zr", "6c", 0, 0, 0.1278], ["Zr", "6c", 0, 0, 0.3782], ["Rh", "3a", 0, 0, 0], ["Ir", "6c", 0, 0, 0.2512]], "relaxed_in": "r²SCAN", "starting_structure": "a calculated one from the Alexandria database"}, "ground_state": {"method": "r²SCAN", "program": "dft", "energy_above_hull_meV_per_atom": 70, "magnetic_order": "none"}, "notes_on_the_results": {"notes": ["The parameters are for atoms at rest. Velocities are for the γ ray of 73 keV. The splitting has the sign of eQVzz, for the ground level's tabulated quadrupole moment Q of +751 mb (Stone, IAEA, INDC(NDS)-0833, 2021).", "By Löwdin's projections in the DFT code, Ir's d orbitals hold 7.96 electrons, and dxy + dx²−y² − (dxz + dyz)/2 − dz² is +0.01, with z along the axis of Vzz. These counts move charge from anions to cations, so they compare only between sites with like neighbours, and to about 0.03 electron. A positive imbalance makes Vzz more positive, but uneven p orbitals, which aren't counted, often outweigh it.", "The isomer shift is against Ir metal, from the density at the nucleus by a straight line that is fitted to the measured shifts of 7 sites. So few sites make the known error itself unsure, and five of them are complex ions, which we calculated in salts of our own choice."]}, "run_times": {"this_property": ["r²SCAN single point with electric field gradients (7 atoms, 2,916 k-points): 29 s on 4 vCPUs (AMD EPYC).", "r²SCAN single point with electric field gradients on a coarser k-mesh as a check (7 atoms, 1,372 k-points): 36 s on 4 vCPUs (Intel Xeon).", "r²SCAN single point (7 atoms, 864 k-points): 44 s on 4 vCPUs (Intel Xeon).", "Together these used 7.3 vCPU-minutes."]}}